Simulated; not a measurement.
{"material": "amorphous Sn₀.₇La₀.₃O₁.₈₅ on 4H-SiC", "family": "amorphous insulators on GaN and silicon carbide", "design": {"channel": "4H-SiC", "host": "Sn", "guest": "La", "share": 0.3, "nitrogen": 0}, "what": "one periodic stack of amorphous Sn₀.₇La₀.₃O₁.₈₅ and 4H-SiC(0001), with two interfaces", "formula": "La10Sn24C120H24O75Si120", "method": "Quenched from the melt with the learned potential PET-MAD, and partly relaxed in r²SCAN with the channel's inner planes held. The barriers use this stack's line-up, HSE06 edges for the channel, and dielectric-dependent PBE0 edges for the vibrating glass. The channel is two mirrored halves, whose backs are capped with hydrogen and face each other across a gap.", "check_against_measurements": {"summary": "Barriers for holes were compared with 18 photoemission values from three groups, mostly of simple oxides on GaN. A change of insulator within one group's values was 0.63 eV off, against 1.03 eV for predicting no change, but among the metal oxides alone it was hardly better than predicting no change. Barriers for electrons failed the same check (1.6 eV off, no better than no change), and oxynitrides, the interface's own dipole and the other properties are unchecked.", "properties": {"barrier for holes": {"bar": "missed, with an error in a change of 0.63 eV, where 0.5 was allowed and predicting no change gives 1.03", "least_change_taken_as_resolved": "0.65 eV"}}, "failed": {"barrier for electrons": "an error in a change of 1.63 eV, against a bar of 0.50 and 1.60 for predicting no change"}}, "known_limit": "Against 12 measured cases on GaN and SiC, ten of this method's conduction edges were within about 0.8 eV, as often high as low. MgO's was about 3 eV too low, and that of an oxide of Al and Ti 1.5 eV too high. So a change in the barrier for electrons between insulators was no better than predicting none.", "caveats": ["By our own rule, a cell is partly crystallised if its cations' strongest Bragg peak is over half a perfect crystal's. Glassy ones have 0.15 to 0.4 of it, and some lie between.", "The hybrid's gaps of these glasses can miss those of real films by about 2 eV either way. Silica's is 9.9 eV against a measured 8.9 (Afanas'ev and Stesmans, 2000), and MgO's barriers on GaN are 2.3 eV for holes and 0.1 for electrons, against a measured 1.2 and 2.8 (Supardan and colleagues, 2019)."], "quench_ps": 13.8, "partly_crystallised": false, "strongest_bragg_peak_of_the_cations": 0.349, "barriers_ev": {"electrons": -1.608, "holes": 2.318}, "r2scan_gap_at_one_k_point_ev": 1.137, "largest_force_left_ev_angstrom": 0.057, "structure_from_learned_potential": {"lattice_angstrom": [[9.228, 5.328, 0.0], [-9.228, 5.328, 0.0], [0.0, 0.0, 44.909]], "sites_fractional": [["Si", 0.0028, 0.5075, 0.6099], ["Si", 0.1703, 0.8449, 0.6115], ["Si", 0.0044, 0.0096, 0.6107], ["Si", 0.1678, 0.3416, 0.6112], ["Si", 0.3354, 0.6701, 0.6105], ["Si", 0.3399, 0.1757, 0.6095], ["Si", 0.5041, 0.5072, 0.6105], ["Si", 0.6694, 0.8382, 0.6101], ["Si", 0.501, 0.0003, 0.6117], ["Si", 0.6721, 0.3423, 0.6112], ["Si", 0.8369, 0.6771, 0.6092], ["Si", 0.8346, 0.1708, 0.6116], ["C", 0.1698, 0.6743, 0.5973], ["C", 0.3381, 0.0061, 0.5965], ["C", 0.1708, 0.175, 0.5965], ["C", 0.3346, 0.5045, 0.5964], ["C", 0.5009, 0.836, 0.5963], ["C", 0.5063, 0.3406, 0.5962], ["C", 0.6693, 0.6727, 0.5955], ["C", 0.8364, 0.006, 0.5966], ["C", 0.6674, 0.1707, 0.598], ["C", 0.8366, 0.507, 0.5963], ["C", 0.0041, 0.8426, 0.5961], ["C", 0.0, 0.3385, 0.5966], ["Si", 0.1673, 0.6682, 0.5546], ["Si", 0.3342, 0.0007, 0.5545], ["Si", 0.1672, 0.1682, 0.5545], ["Si", 0.3333, 0.5005, 0.5545], ["Si", 0.4998, 0.8335, 0.5544], ["Si", 0.5013, 0.3345, 0.5543], ["Si", 0.6669, 0.6677, 0.5541], ["Si", 0.8341, 0.001, 0.5545], ["Si", 0.6664, 0.1672, 0.555], ["Si", 0.8335, 0.5007, 0.5542], ["Si", 0.0009, 0.8354, 0.5543], ["Si", 0.9998, 0.3339, 0.5545], ["C", 0.1667, 0.5, 0.5403], ["C", 0.3333, 0.8333, 0.5403], ["C", 0.1667, 1.0, 0.5403], ["C", 0.3333, 0.3333, 0.5403], ["C", 0.5, 0.6667, 0.5403], ["C", 0.5, 0.1667, 0.5403], ["C", 0.6667, 0.5, 0.5403], ["C", 0.8333, 0.8333, 0.5403], ["C", 0.6667, 1.0, 0.5403], ["C", 0.8333, 0.3333, 0.5403], ["C", 0.0, 0.6667, 0.5403], ["C", 0.0, 0.1667, 0.5403], ["Si", 0.1667, 0.5, 0.4981], ["Si", 0.3333, 0.8333, 0.4981], ["Si", 0.1667, 1.0, 0.4981], ["Si", 0.3333, 0.3333, 0.4981], ["Si", 0.5, 0.6667, 0.4981], ["Si", 0.5, 0.1667, 0.4981], ["Si", 0.6667, 0.5, 0.4981], ["Si", 0.8333, 0.8333, 0.4981], ["Si", 0.6667, 1.0, 0.4981], ["Si", 0.8333, 0.3333, 0.4981], ["Si", 0.0, 0.6667, 0.4981], ["Si", 0.0, 0.1667, 0.4981], ["C", 0.1667, 0.6667, 0.484], ["C", 0.3333, 0.0, 0.484], ["C", 0.1667, 0.1667, 0.484], ["C", 0.3333, 0.5, 0.484], ["C", 0.5, 0.8333, 0.484], ["C", 0.5, 0.3333, 0.484], ["C", 0.6667, 0.6667, 0.484], ["C", 0.8333, 0.0, 0.484], ["C", 0.6667, 0.1667, 0.484], ["C", 0.8333, 0.5, 0.484], ["C", 0.0, 0.8333, 0.484], ["C", 0.0, 0.3333, 0.484], ["Si", 0.1667, 0.6667, 0.442], ["Si", 0.3333, 0.0, 0.442], ["Si", 0.1667, 0.1667, 0.442], ["Si", 0.3333, 0.5, 0.442], ["Si", 0.5, 0.8333, 0.442], ["Si", 0.5, 0.3333, 0.442], ["Si", 0.6667, 0.6667, 0.442], ["Si", 0.8333, 0.0, 0.442], ["Si", 0.6667, 0.1667, 0.442], ["Si", 0.8333, 0.5, 0.442], ["Si", 0.0, 0.8333, 0.442], ["Si", 0.0, 0.3333, 0.442], ["C", 1.0, 0.5, 0.4281], ["C", 0.1667, 0.8333, 0.4281], ["C", 0.0, 0.0, 0.4281], ["C", 0.1667, 0.3333, 0.4281], ["C", 0.3333, 0.6667, 0.4281], ["C", 0.3333, 0.1667, 0.4281], ["C", 0.5, 0.5, 0.4281], ["C", 0.6667, 0.8333, 0.4281], ["C", 0.5, 1.0, 0.4281], ["C", 0.6667, 0.3333, 0.4281], ["C", 0.8333, 0.6667, 0.4281], ["C", 0.8333, 0.1667, 0.4281], ["Si", 1.0, 0.5, 0.386], ["Si", 0.1667, 0.8333, 0.386], ["Si", 0.0, 0.0, 0.386], ["Si", 0.1667, 0.3333, 0.386], ["Si", 0.3333, 0.6667, 0.386], ["Si", 0.3333, 0.1667, 0.386], ["Si", 0.5, 0.5, 0.386], ["Si", 0.6667, 0.8333, 0.386], ["Si", 0.5, 1.0, 0.386], ["Si", 0.6667, 0.3333, 0.386], ["Si", 0.8333, 0.6667, 0.386], ["Si", 0.8333, 0.1667, 0.386], ["C", 0.1667, 0.6667, 0.3719], ["C", 0.3333, 0.0, 0.3719], ["C", 0.1667, 0.1667, 0.3719], ["C", 0.3333, 0.5, 0.3719], ["C", 0.5, 0.8333, 0.3719], ["C", 0.5, 0.3333, 0.3719], ["C", 0.6667, 0.6667, 0.3719], ["C", 0.8333, 0.0, 0.3719], ["C", 0.6667, 0.1667, 0.3719], ["C", 0.8333, 0.5, 0.3719], ["C", 0.0, 0.8333, 0.3719], ["C", 0.0, 0.3333, 0.3719], ["H", 0.1667, 0.6667, 0.3481], ["H", 0.3333, 0.0, 0.3481], ["H", 0.1667, 0.1667, 0.3481], ["H", 0.3333, 0.5, 0.3481], ["H", 0.5, 0.8333, 0.3481], ["H", 0.5, 0.3333, 0.3481], ["H", 0.6667, 0.6667, 0.3481], ["H", 0.8333, 0.0, 0.3481], ["H", 0.6667, 0.1667, 0.3481], ["H", 0.8333, 0.5, 0.3481], ["H", 0.0, 0.8333, 0.3481], ["H", 0.0, 0.3333, 0.3481], ["Si", 0.9956, 0.4942, 0.0008], ["Si", 0.1636, 0.8287, 0.999], ["Si", 0.0006, 0.9958, 0.9991], ["Si", 0.1631, 0.3289, 0.9991], ["Si", 0.3312, 0.6632, 0.9996], ["Si", 0.3312, 0.1626, 0.9995], ["Si", 0.4947, 0.4947, 0.0006], ["Si", 0.6674, 0.8326, 0.0005], ["Si", 0.4964, 0.9907, 0.9993], ["Si", 0.6637, 0.3337, 0.9996], ["Si", 0.8281, 0.6609, 0.9988], ["Si", 0.8268, 0.1659, 0.9995], ["C", 0.1651, 0.6643, 0.0136], ["C", 0.3308, 0.9957, 0.013], ["C", 0.1655, 0.1635, 0.0135], ["C", 0.329, 0.4958, 0.0136], ["C", 0.4983, 0.8285, 0.0144], ["C", 0.4958, 0.3294, 0.0142], ["C", 0.6631, 0.6624, 0.0137], ["C", 0.8349, 0.0003, 0.0133], ["C", 0.6598, 0.1634, 0.0135], ["C", 0.8301, 0.4974, 0.0144], ["C", 0.9967, 0.8283, 0.0131], ["C", 0.9977, 0.3285, 0.014], ["Si", 0.1666, 0.6667, 0.0558], ["Si", 0.333, 0.9994, 0.0556], ["Si", 0.1664, 0.1663, 0.0557], ["Si", 0.3324, 0.4993, 0.0558], ["Si", 0.4997, 0.8326, 0.0561], ["Si", 0.4992, 0.3324, 0.0561], ["Si", 0.6661, 0.6658, 0.0558], ["Si", 0.8342, 0.0005, 0.0556], ["Si", 0.6653, 0.1662, 0.0557], ["Si", 0.8326, 0.4997, 0.056], ["Si", 0.9993, 0.8322, 0.0555], ["Si", 0.9997, 0.3322, 0.0559], ["C", 0.1667, 0.5, 0.07], ["C", 0.3333, 0.8333, 0.07], ["C", 0.1667, 1.0, 0.07], ["C", 0.3333, 0.3333, 0.07], ["C", 0.5, 0.6667, 0.07], ["C", 0.5, 0.1667, 0.07], ["C", 0.6667, 0.5, 0.07], ["C", 0.8333, 0.8333, 0.07], ["C", 0.6667, 1.0, 0.07], ["C", 0.8333, 0.3333, 0.07], ["C", 0.0, 0.6667, 0.07], ["C", 0.0, 0.1667, 0.07], ["Si", 0.1667, 0.5, 0.1121], ["Si", 0.3333, 0.8333, 0.1121], ["Si", 0.1667, 1.0, 0.1121], ["Si", 0.3333, 0.3333, 0.1121], ["Si", 0.5, 0.6667, 0.1121], ["Si", 0.5, 0.1667, 0.1121], ["Si", 0.6667, 0.5, 0.1121], ["Si", 0.8333, 0.8333, 0.1121], ["Si", 0.6667, 1.0, 0.1121], ["Si", 0.8333, 0.3333, 0.1121], ["Si", 0.0, 0.6667, 0.1121], ["Si", 0.0, 0.1667, 0.1121], ["C", 0.1667, 0.6667, 0.1262], ["C", 0.3333, 0.0, 0.1262], ["C", 0.1667, 0.1667, 0.1262], ["C", 0.3333, 0.5, 0.1262], ["C", 0.5, 0.8333, 0.1262], ["C", 0.5, 0.3333, 0.1262], ["C", 0.6667, 0.6667, 0.1262], ["C", 0.8333, 0.0, 0.1262], ["C", 0.6667, 0.1667, 0.1262], ["C", 0.8333, 0.5, 0.1262], ["C", 0.0, 0.8333, 0.1262], ["C", 0.0, 0.3333, 0.1262], ["Si", 0.1667, 0.6667, 0.1682], ["Si", 0.3333, 0.0, 0.1682], ["Si", 0.1667, 0.1667, 0.1682], ["Si", 0.3333, 0.5, 0.1682], ["Si", 0.5, 0.8333, 0.1682], ["Si", 0.5, 0.3333, 0.1682], ["Si", 0.6667, 0.6667, 0.1682], ["Si", 0.8333, 0.0, 0.1682], ["Si", 0.6667, 0.1667, 0.1682], ["Si", 0.8333, 0.5, 0.1682], ["Si", 0.0, 0.8333, 0.1682], ["Si", 0.0, 0.3333, 0.1682], ["C", 1.0, 0.5, 0.1821], ["C", 0.1667, 0.8333, 0.1821], ["C", 0.0, 0.0, 0.1821], ["C", 0.1667, 0.3333, 0.1821], ["C", 0.3333, 0.6667, 0.1821], ["C", 0.3333, 0.1667, 0.1821], ["C", 0.5, 0.5, 0.1821], ["C", 0.6667, 0.8333, 0.1821], ["C", 0.5, 1.0, 0.1821], ["C", 0.6667, 0.3333, 0.1821], ["C", 0.8333, 0.6667, 0.1821], ["C", 0.8333, 0.1667, 0.1821], ["Si", 1.0, 0.5, 0.2243], ["Si", 0.1667, 0.8333, 0.2243], ["Si", 0.0, 0.0, 0.2243], ["Si", 0.1667, 0.3333, 0.2243], ["Si", 0.3333, 0.6667, 0.2243], ["Si", 0.3333, 0.1667, 0.2243], ["Si", 0.5, 0.5, 0.2243], ["Si", 0.6667, 0.8333, 0.2243], ["Si", 0.5, 1.0, 0.2243], ["Si", 0.6667, 0.3333, 0.2243], ["Si", 0.8333, 0.6667, 0.2243], ["Si", 0.8333, 0.1667, 0.2243], ["C", 0.1667, 0.6667, 0.2383], ["C", 0.3333, 0.0, 0.2383], ["C", 0.1667, 0.1667, 0.2383], ["C", 0.3333, 0.5, 0.2383], ["C", 0.5, 0.8333, 0.2383], ["C", 0.5, 0.3333, 0.2383], ["C", 0.6667, 0.6667, 0.2383], ["C", 0.8333, 0.0, 0.2383], ["C", 0.6667, 0.1667, 0.2383], ["C", 0.8333, 0.5, 0.2383], ["C", 0.0, 0.8333, 0.2383], ["C", 0.0, 0.3333, 0.2383], ["H", 0.1667, 0.6667, 0.2621], ["H", 0.3333, 0.0, 0.2621], ["H", 0.1667, 0.1667, 0.2621], ["H", 0.3333, 0.5, 0.2621], ["H", 0.5, 0.8333, 0.2621], ["H", 0.5, 0.3333, 0.2621], ["H", 0.6667, 0.6667, 0.2621], ["H", 0.8333, 0.0, 0.2621], ["H", 0.6667, 0.1667, 0.2621], ["H", 0.8333, 0.5, 0.2621], ["H", 0.0, 0.8333, 0.2621], ["H", 0.0, 0.3333, 0.2621], ["O", 0.7004, 0.518, 0.7036], ["O", 0.4965, 0.3428, 0.9133], ["La", 0.392, 0.6933, 0.742], ["Sn", 0.1231, 0.7803, 0.7265], ["O", 0.8123, 0.4808, 0.911], ["Sn", 0.6074, 0.8306, 0.8024], ["O", 0.1648, 0.3231, 0.9621], ["O", 0.7461, 0.7483, 0.8053], ["O", 0.6472, 0.9662, 0.9115], ["O", 0.0564, 0.5564, 0.8705], ["O", 0.5288, 0.517, 0.7458], ["Sn", 0.5124, 0.3696, 0.7762], ["O", 0.5572, 0.9459, 0.7091], ["O", 0.6885, 0.3583, 0.6485], ["O", 0.4909, 0.1802, 0.7707], ["O", 0.333, 0.6631, 0.963], ["O", 0.1566, 0.3531, 0.6475], ["O", 0.8866, 0.0448, 0.7096], ["O", 0.4904, 0.9677, 0.9629], ["Sn", 0.2945, 0.4413, 0.8075], ["O", 0.9161, 0.7554, 0.7527], ["O", 0.3927, 0.0431, 0.8333], ["O", 0.5761, 0.6531, 0.9178], ["O", 0.304, 0.5576, 0.8464], ["O", 0.9208, 0.7053, 0.8376], ["La", 0.4181, 0.4126, 0.6896], ["O", 0.3077, 0.4297, 0.8947], ["Sn", 0.7371, 0.0421, 0.7366], ["Sn", 0.9166, 0.8347, 0.8716], ["Sn", 0.701, 0.0116, 0.8662], ["O", 0.5365, 0.8246, 0.8488], ["O", 0.9291, 0.2835, 0.8461], ["O", 0.0014, 0.521, 0.6471], ["La", 0.2304, 0.8159, 0.8567], ["O", 0.6825, 0.1784, 0.8799], ["O", 0.0249, 0.0291, 0.7946], ["O", 0.1694, 0.1515, 0.9123], ["Sn", 0.1917, 0.0327, 0.6726], ["Sn", 0.5126, 0.815, 0.6732], ["O", 0.7244, 0.4817, 0.7875], ["O", 0.2161, 0.9525, 0.7553], ["O", 0.0145, 0.9951, 0.9624], ["Sn", 0.6993, 0.558, 0.8281], ["O", 0.6688, 0.8426, 0.6459], ["La", 0.9351, 0.4115, 0.7517], ["La", 0.9193, 0.1095, 0.9293], ["O", 0.6796, 0.6693, 0.8643], ["O", 0.1215, 0.9664, 0.8575], ["Sn", 0.1662, 0.9786, 0.933], ["O", 0.4744, 0.4212, 0.8207], ["Sn", 0.4741, 0.6391, 0.8778], ["Sn", 0.668, 0.519, 0.9341], ["Sn", 0.8409, 0.3879, 0.873], ["O", 0.5014, 0.9839, 0.6485], ["Sn", 0.5092, 0.7947, 0.9375], ["Sn", 0.1508, 0.5491, 0.6813], ["La", 0.3341, 0.1874, 0.863], ["O", 0.3612, 0.1331, 0.7027], ["Sn", 0.1266, 0.3966, 0.869], ["O", 0.173, 0.8639, 0.6474], ["La", 0.5706, 0.1651, 0.6886], ["O", 0.1664, 0.2674, 0.8383], ["O", 0.0606, 0.8997, 0.704], ["O", 0.4319, 0.638, 0.7914], ["O", 0.5737, 0.7013, 0.7019], ["O", 0.1451, 0.6398, 0.7523], ["O", 0.5061, 0.5109, 0.6458], ["O", 0.6755, 0.8428, 0.9646], ["O", 0.9914, 0.4861, 0.9655], ["O", 0.1674, 0.1983, 0.6936], ["O", 0.679, 0.8451, 0.7561], ["La", 0.5705, 0.1546, 0.9276], ["O", 0.874, 0.9945, 0.8785], ["O", 0.3273, 0.1585, 0.962], ["O", 0.8196, 0.6557, 0.9625], ["O", 0.8428, 0.6883, 0.6452], ["O", 0.833, 0.1702, 0.648], ["O", 0.2884, 0.5153, 0.7052], ["O", 0.4916, 0.9116, 0.7803], ["O", 0.7264, 0.2215, 0.729], ["O", 0.9976, 0.355, 0.6994], ["O", 0.0178, 0.0306, 0.6475], ["O", 0.3293, 0.0089, 0.9044], ["O", 0.0949, 0.3899, 0.7928], ["Sn", 0.8381, 0.5424, 0.6712], ["Sn", 0.9905, 0.1898, 0.6756], ["O", 0.334, 0.668, 0.648], ["O", 0.991, 0.3367, 0.9043], ["O", 0.9866, 0.5899, 0.703], ["O", 0.296, 0.3078, 0.774], ["Sn", 0.3591, 0.9911, 0.7894], ["La", 0.082, 0.6101, 0.9266], ["La", 0.1142, 0.1022, 0.7426], ["O", 0.6553, 0.3456, 0.9635], ["O", 0.1626, 0.8209, 0.8061], ["O", 0.3663, 0.724, 0.9019], ["O", 0.1636, 0.8285, 0.9619], ["O", 0.7611, 0.0249, 0.8216], ["Sn", 0.3216, 0.3334, 0.9346], ["O", 0.0085, 0.8049, 0.9083], ["O", 0.8107, 0.1708, 0.9639], ["O", 0.4868, 0.4813, 0.9636], ["Sn", 0.9744, 0.8217, 0.797], ["Sn", 0.7152, 0.6859, 0.7315], ["Sn", 0.9694, 0.1812, 0.8098], ["O", 0.2752, 0.7596, 0.6986], ["O", 0.6872, 0.3963, 0.851], ["O", 0.3497, 0.1841, 0.6458], ["O", 0.8937, 0.1663, 0.7667]]}, "structure_after_r2scan": {"lattice_angstrom": [[9.228, 5.328, 0.0], [-9.228, 5.328, 0.0], [0.0, 0.0, 44.909]], "sites_fractional": [["Si", 0.0034, 0.5055, 0.6092], ["Si", 0.1705, 0.8422, 0.611], ["Si", 0.0044, 0.0068, 0.6104], ["Si", 0.1679, 0.3399, 0.6108], ["Si", 0.3352, 0.6675, 0.6096], ["Si", 0.3402, 0.1751, 0.609], ["Si", 0.5037, 0.5056, 0.6102], ["Si", 0.6686, 0.8362, 0.6105], ["Si", 0.4999, 0.9979, 0.6115], ["Si", 0.6728, 0.3423, 0.6111], ["Si", 0.8373, 0.6761, 0.6092], ["Si", 0.8343, 0.1686, 0.6117], ["C", 0.17, 0.6725, 0.5969], ["C", 0.3378, 0.005, 0.5964], ["C", 0.1703, 0.1734, 0.5965], ["C", 0.3344, 0.5022, 0.5961], ["C", 0.501, 0.8345, 0.5963], ["C", 0.5067, 0.3399, 0.5961], ["C", 0.6694, 0.6716, 0.5958], ["C", 0.8361, 0.0039, 0.597], ["C", 0.6673, 0.1697, 0.5985], ["C", 0.8372, 0.5063, 0.5963], ["C", 0.0043, 0.8408, 0.5961], ["C", 0.9998, 0.3362, 0.5966], ["Si", 0.1674, 0.6679, 0.5544], ["Si", 0.3342, 0.0005, 0.5544], ["Si", 0.1671, 0.168, 0.5544], ["Si", 0.3332, 0.4999, 0.5542], ["Si", 0.4999, 0.8332, 0.5543], ["Si", 0.5016, 0.3344, 0.5542], ["Si", 0.667, 0.6676, 0.5542], ["Si", 0.8339, 0.0005, 0.5546], ["Si", 0.6664, 0.167, 0.5551], ["Si", 0.8336, 0.5007, 0.5541], ["Si", 0.0008, 0.835, 0.5542], ["Si", 0.9997, 0.3333, 0.5544], ["C", 0.1667, 0.5, 0.5403], ["C", 0.3333, 0.8333, 0.5403], ["C", 0.1667, 1.0, 0.5403], ["C", 0.3333, 0.3333, 0.5403], ["C", 0.5, 0.6667, 0.5403], ["C", 0.5, 0.1667, 0.5403], ["C", 0.6667, 0.5, 0.5403], ["C", 0.8333, 0.8333, 0.5403], ["C", 0.6667, 1.0, 0.5403], ["C", 0.8333, 0.3333, 0.5403], ["C", 0.0, 0.6667, 0.5403], ["C", 0.0, 0.1667, 0.5403], ["Si", 0.1667, 0.5, 0.4981], ["Si", 0.3333, 0.8333, 0.4981], ["Si", 0.1667, 1.0, 0.4981], ["Si", 0.3333, 0.3333, 0.4981], ["Si", 0.5, 0.6667, 0.4981], ["Si", 0.5, 0.1667, 0.4981], ["Si", 0.6667, 0.5, 0.4981], ["Si", 0.8333, 0.8333, 0.4981], ["Si", 0.6667, 1.0, 0.4981], ["Si", 0.8333, 0.3333, 0.4981], ["Si", 0.0, 0.6667, 0.4981], ["Si", 0.0, 0.1667, 0.4981], ["C", 0.1667, 0.6667, 0.484], ["C", 0.3333, 0.0, 0.484], ["C", 0.1667, 0.1667, 0.484], ["C", 0.3333, 0.5, 0.484], ["C", 0.5, 0.8333, 0.484], ["C", 0.5, 0.3333, 0.484], ["C", 0.6667, 0.6667, 0.484], ["C", 0.8333, 0.0, 0.484], ["C", 0.6667, 0.1667, 0.484], ["C", 0.8333, 0.5, 0.484], ["C", 0.0, 0.8333, 0.484], ["C", 0.0, 0.3333, 0.484], ["Si", 0.1667, 0.6667, 0.442], ["Si", 0.3333, 0.0, 0.442], ["Si", 0.1667, 0.1667, 0.442], ["Si", 0.3333, 0.5, 0.442], ["Si", 0.5, 0.8333, 0.442], ["Si", 0.5, 0.3333, 0.442], ["Si", 0.6667, 0.6667, 0.442], ["Si", 0.8333, 0.0, 0.442], ["Si", 0.6667, 0.1667, 0.442], ["Si", 0.8333, 0.5, 0.442], ["Si", 0.0, 0.8333, 0.442], ["Si", 0.0, 0.3333, 0.442], ["C", 1.0, 0.5, 0.4281], ["C", 0.1667, 0.8333, 0.4281], ["C", 0.0, 0.0, 0.4281], ["C", 0.1667, 0.3333, 0.4281], ["C", 0.3333, 0.6667, 0.4281], ["C", 0.3333, 0.1667, 0.4281], ["C", 0.5, 0.5, 0.4281], ["C", 0.6667, 0.8333, 0.4281], ["C", 0.5, 1.0, 0.4281], ["C", 0.6667, 0.3333, 0.4281], ["C", 0.8333, 0.6667, 0.4281], ["C", 0.8333, 0.1667, 0.4281], ["Si", 1.0, 0.5, 0.386], ["Si", 0.1667, 0.8333, 0.386], ["Si", 0.0, 0.0, 0.386], ["Si", 0.1667, 0.3333, 0.386], ["Si", 0.3333, 0.6667, 0.386], ["Si", 0.3333, 0.1667, 0.386], ["Si", 0.5, 0.5, 0.386], ["Si", 0.6667, 0.8333, 0.386], ["Si", 0.5, 1.0, 0.386], ["Si", 0.6667, 0.3333, 0.386], ["Si", 0.8333, 0.6667, 0.386], ["Si", 0.8333, 0.1667, 0.386], ["C", 0.1667, 0.6667, 0.3719], ["C", 0.3333, 0.0, 0.3719], ["C", 0.1667, 0.1667, 0.3719], ["C", 0.3333, 0.5, 0.3719], ["C", 0.5, 0.8333, 0.3719], ["C", 0.5, 0.3333, 0.3719], ["C", 0.6667, 0.6667, 0.3719], ["C", 0.8333, 0.0, 0.3719], ["C", 0.6667, 0.1667, 0.3719], ["C", 0.8333, 0.5, 0.3719], ["C", 0.0, 0.8333, 0.3719], ["C", 0.0, 0.3333, 0.3719], ["H", 0.1667, 0.6667, 0.3481], ["H", 0.3333, 0.0, 0.3481], ["H", 0.1667, 0.1667, 0.3481], ["H", 0.3333, 0.5, 0.3481], ["H", 0.5, 0.8333, 0.3481], ["H", 0.5, 0.3333, 0.3481], ["H", 0.6667, 0.6667, 0.3481], ["H", 0.8333, 0.0, 0.3481], ["H", 0.6667, 0.1667, 0.3481], ["H", 0.8333, 0.5, 0.3481], ["H", 0.0, 0.8333, 0.3481], ["H", 0.0, 0.3333, 0.3481], ["Si", 0.9946, 0.4924, 0.001], ["Si", 0.1627, 0.8266, 0.9995], ["Si", 0.0001, 0.9938, 0.9995], ["Si", 0.1623, 0.3272, 0.9993], ["Si", 0.3299, 0.661, 1.0], ["Si", 0.3304, 0.1606, 1.0], ["Si", 0.494, 0.4929, 0.0008], ["Si", 0.6667, 0.8308, 0.0006], ["Si", 0.4954, 0.989, 0.9995], ["Si", 0.6629, 0.3316, 0.0], ["Si", 0.8273, 0.6592, 0.9989], ["Si", 0.8262, 0.1643, 0.9995], ["C", 0.164, 0.6622, 0.0136], ["C", 0.3301, 0.994, 0.0131], ["C", 0.1649, 0.162, 0.0136], ["C", 0.3284, 0.4942, 0.0136], ["C", 0.4976, 0.8268, 0.0144], ["C", 0.4953, 0.3279, 0.0142], ["C", 0.6625, 0.6611, 0.0136], ["C", 0.8342, 0.9986, 0.0132], ["C", 0.6593, 0.1617, 0.0135], ["C", 0.8295, 0.4959, 0.0143], ["C", 0.996, 0.8264, 0.0132], ["C", 0.9968, 0.327, 0.014], ["Si", 0.1664, 0.6663, 0.0559], ["Si", 0.3329, 0.9991, 0.0557], ["Si", 0.1663, 0.166, 0.0558], ["Si", 0.3323, 0.499, 0.0559], ["Si", 0.4995, 0.8322, 0.0561], ["Si", 0.499, 0.3321, 0.0561], ["Si", 0.6659, 0.6655, 0.0558], ["Si", 0.8341, 0.0002, 0.0556], ["Si", 0.6651, 0.1658, 0.0557], ["Si", 0.8325, 0.4994, 0.056], ["Si", 0.999, 0.8317, 0.0556], ["Si", 0.9996, 0.3318, 0.0559], ["C", 0.1667, 0.5, 0.07], ["C", 0.3333, 0.8333, 0.07], ["C", 0.1667, 1.0, 0.07], ["C", 0.3333, 0.3333, 0.07], ["C", 0.5, 0.6667, 0.07], ["C", 0.5, 0.1667, 0.07], ["C", 0.6667, 0.5, 0.07], ["C", 0.8333, 0.8333, 0.07], ["C", 0.6667, 1.0, 0.07], ["C", 0.8333, 0.3333, 0.07], ["C", 0.0, 0.6667, 0.07], ["C", 0.0, 0.1667, 0.07], ["Si", 0.1667, 0.5, 0.1121], ["Si", 0.3333, 0.8333, 0.1121], ["Si", 0.1667, 1.0, 0.1121], ["Si", 0.3333, 0.3333, 0.1121], ["Si", 0.5, 0.6667, 0.1121], ["Si", 0.5, 0.1667, 0.1121], ["Si", 0.6667, 0.5, 0.1121], ["Si", 0.8333, 0.8333, 0.1121], ["Si", 0.6667, 1.0, 0.1121], ["Si", 0.8333, 0.3333, 0.1121], ["Si", 0.0, 0.6667, 0.1121], ["Si", 0.0, 0.1667, 0.1121], ["C", 0.1667, 0.6667, 0.1262], ["C", 0.3333, 0.0, 0.1262], ["C", 0.1667, 0.1667, 0.1262], ["C", 0.3333, 0.5, 0.1262], ["C", 0.5, 0.8333, 0.1262], ["C", 0.5, 0.3333, 0.1262], ["C", 0.6667, 0.6667, 0.1262], ["C", 0.8333, 0.0, 0.1262], ["C", 0.6667, 0.1667, 0.1262], ["C", 0.8333, 0.5, 0.1262], ["C", 0.0, 0.8333, 0.1262], ["C", 0.0, 0.3333, 0.1262], ["Si", 0.1667, 0.6667, 0.1682], ["Si", 0.3333, 0.0, 0.1682], ["Si", 0.1667, 0.1667, 0.1682], ["Si", 0.3333, 0.5, 0.1682], ["Si", 0.5, 0.8333, 0.1682], ["Si", 0.5, 0.3333, 0.1682], ["Si", 0.6667, 0.6667, 0.1682], ["Si", 0.8333, 0.0, 0.1682], ["Si", 0.6667, 0.1667, 0.1682], ["Si", 0.8333, 0.5, 0.1682], ["Si", 0.0, 0.8333, 0.1682], ["Si", 0.0, 0.3333, 0.1682], ["C", 1.0, 0.5, 0.1821], ["C", 0.1667, 0.8333, 0.1821], ["C", 0.0, 0.0, 0.1821], ["C", 0.1667, 0.3333, 0.1821], ["C", 0.3333, 0.6667, 0.1821], ["C", 0.3333, 0.1667, 0.1821], ["C", 0.5, 0.5, 0.1821], ["C", 0.6667, 0.8333, 0.1821], ["C", 0.5, 1.0, 0.1821], ["C", 0.6667, 0.3333, 0.1821], ["C", 0.8333, 0.6667, 0.1821], ["C", 0.8333, 0.1667, 0.1821], ["Si", 1.0, 0.5, 0.2243], ["Si", 0.1667, 0.8333, 0.2243], ["Si", 0.0, 0.0, 0.2243], ["Si", 0.1667, 0.3333, 0.2243], ["Si", 0.3333, 0.6667, 0.2243], ["Si", 0.3333, 0.1667, 0.2243], ["Si", 0.5, 0.5, 0.2243], ["Si", 0.6667, 0.8333, 0.2243], ["Si", 0.5, 1.0, 0.2243], ["Si", 0.6667, 0.3333, 0.2243], ["Si", 0.8333, 0.6667, 0.2243], ["Si", 0.8333, 0.1667, 0.2243], ["C", 0.1667, 0.6667, 0.2383], ["C", 0.3333, 0.0, 0.2383], ["C", 0.1667, 0.1667, 0.2383], ["C", 0.3333, 0.5, 0.2383], ["C", 0.5, 0.8333, 0.2383], ["C", 0.5, 0.3333, 0.2383], ["C", 0.6667, 0.6667, 0.2383], ["C", 0.8333, 0.0, 0.2383], ["C", 0.6667, 0.1667, 0.2383], ["C", 0.8333, 0.5, 0.2383], ["C", 0.0, 0.8333, 0.2383], ["C", 0.0, 0.3333, 0.2383], ["H", 0.1667, 0.6667, 0.2621], ["H", 0.3333, 0.0, 0.2621], ["H", 0.1667, 0.1667, 0.2621], ["H", 0.3333, 0.5, 0.2621], ["H", 0.5, 0.8333, 0.2621], ["H", 0.5, 0.3333, 0.2621], ["H", 0.6667, 0.6667, 0.2621], ["H", 0.8333, 0.0, 0.2621], ["H", 0.6667, 0.1667, 0.2621], ["H", 0.8333, 0.5, 0.2621], ["H", 0.0, 0.8333, 0.2621], ["H", 0.0, 0.3333, 0.2621], ["O", 0.718, 0.5255, 0.7034], ["O", 0.4942, 0.3366, 0.9136], ["La", 0.3976, 0.6727, 0.7423], ["Sn", 0.1473, 0.7747, 0.7241], ["O", 0.8102, 0.474, 0.9108], ["Sn", 0.6078, 0.8215, 0.8031], ["O", 0.1634, 0.3202, 0.9621], ["O", 0.7477, 0.7441, 0.808], ["O", 0.6399, 0.9576, 0.9117], ["O", 0.0595, 0.5491, 0.8711], ["O", 0.5382, 0.5078, 0.7455], ["Sn", 0.5202, 0.3624, 0.7766], ["O", 0.5664, 0.9427, 0.7083], ["O", 0.6922, 0.362, 0.6487], ["O", 0.505, 0.1745, 0.7749], ["O", 0.3298, 0.6598, 0.9631], ["O", 0.1558, 0.3495, 0.6478], ["O", 0.8899, 0.0325, 0.7101], ["O", 0.4883, 0.9653, 0.9629], ["Sn", 0.2985, 0.4267, 0.8078], ["O", 0.918, 0.7636, 0.7528], ["O", 0.3871, 0.0264, 0.8342], ["O", 0.5751, 0.6488, 0.9182], ["O", 0.3057, 0.5447, 0.8463], ["O", 0.9211, 0.6955, 0.8387], ["La", 0.4274, 0.4018, 0.6885], ["O", 0.3043, 0.4213, 0.8956], ["Sn", 0.7398, 0.0322, 0.7364], ["Sn", 0.9112, 0.8217, 0.8725], ["Sn", 0.6946, 0.9977, 0.8668], ["O", 0.5365, 0.8104, 0.8492], ["O", 0.9366, 0.2862, 0.8441], ["O", 0.0051, 0.5155, 0.6466], ["La", 0.218, 0.8037, 0.8566], ["O", 0.6857, 0.1694, 0.88], ["O", 0.0247, 0.0221, 0.7946], ["O", 0.1676, 0.1448, 0.9129], ["Sn", 0.2012, 0.0286, 0.6717], ["Sn", 0.5058, 0.8061, 0.6733], ["O", 0.7303, 0.4853, 0.7883], ["O", 0.2394, 0.9464, 0.7526], ["O", 0.0138, 0.9911, 0.9626], ["Sn", 0.6993, 0.5469, 0.8296], ["O", 0.6653, 0.8394, 0.6465], ["La", 0.9474, 0.4017, 0.7498], ["La", 0.9144, 0.0983, 0.9303], ["O", 0.6768, 0.6537, 0.8658], ["O", 0.114, 0.9575, 0.8577], ["Sn", 0.1658, 0.9734, 0.9338], ["O", 0.4761, 0.4067, 0.8217], ["Sn", 0.4699, 0.6281, 0.8789], ["Sn", 0.6669, 0.5111, 0.9349], ["Sn", 0.8443, 0.3784, 0.8737], ["O", 0.4977, 0.9779, 0.6484], ["Sn", 0.5058, 0.7882, 0.938], ["Sn", 0.1575, 0.5284, 0.6786], ["La", 0.3294, 0.1756, 0.8641], ["O", 0.3772, 0.1319, 0.7007], ["Sn", 0.1272, 0.3883, 0.8689], ["O", 0.1747, 0.8577, 0.6471], ["La", 0.5894, 0.1637, 0.6864], ["O", 0.1652, 0.2554, 0.8386], ["O", 0.0763, 0.8912, 0.7035], ["O", 0.4409, 0.6227, 0.7919], ["O", 0.5749, 0.6935, 0.7024], ["O", 0.1562, 0.6336, 0.7517], ["O", 0.5035, 0.5087, 0.6457], ["O", 0.6744, 0.841, 0.9644], ["O", 0.9887, 0.4825, 0.9655], ["O", 0.1694, 0.1859, 0.6937], ["O", 0.6795, 0.8365, 0.7568], ["La", 0.5719, 0.1499, 0.928], ["O", 0.8653, 0.978, 0.8795], ["O", 0.3258, 0.1548, 0.9622], ["O", 0.8178, 0.6528, 0.9624], ["O", 0.846, 0.6888, 0.6454], ["O", 0.8332, 0.1651, 0.6485], ["O", 0.2892, 0.4963, 0.7053], ["O", 0.4846, 0.8919, 0.7819], ["O", 0.7326, 0.214, 0.7289], ["O", 0.0002, 0.3418, 0.6985], ["O", 0.0199, 0.0246, 0.6476], ["O", 0.3267, 0.0029, 0.9048], ["O", 0.1032, 0.3769, 0.7912], ["Sn", 0.8523, 0.547, 0.6706], ["Sn", 0.9903, 0.1739, 0.6751], ["O", 0.333, 0.6587, 0.6471], ["O", 0.985, 0.3226, 0.9031], ["O", 0.0036, 0.5862, 0.7016], ["O", 0.3036, 0.2949, 0.774], ["Sn", 0.3614, 0.981, 0.7899], ["La", 0.0865, 0.6068, 0.9277], ["La", 0.1201, 0.0843, 0.7422], ["O", 0.654, 0.341, 0.9636], ["O", 0.1553, 0.8189, 0.8051], ["O", 0.362, 0.7141, 0.9021], ["O", 0.1626, 0.8237, 0.9622], ["O", 0.7605, 0.0174, 0.8226], ["Sn", 0.3196, 0.326, 0.9356], ["O", 0.0099, 0.7972, 0.9086], ["O", 0.8097, 0.1671, 0.9636], ["O", 0.4856, 0.4777, 0.9636], ["Sn", 0.9651, 0.8127, 0.7976], ["Sn", 0.7206, 0.6825, 0.7311], ["Sn", 0.9686, 0.1727, 0.8097], ["O", 0.2923, 0.7448, 0.6972], ["O", 0.6934, 0.3845, 0.8504], ["O", 0.3508, 0.1854, 0.6453], ["O", 0.8889, 0.1566, 0.7674]]}, "definitions": "The barrier for holes is the channel's valence edge less the insulator's, and that for electrons is the insulator's conduction edge less the channel's. By our own rule, the glass's valence edge passes over one filled level for every 20 anions, which in oxides usually puts it 0.2 to 0.7 eV under the highest, and with nitrogen can put it further. Its conduction edge passes over up to as many empty levels that are spread over fewer than ten atoms.", "run_times": ["r²SCAN and HSE06 on the channel's crystal (8 atoms): 8 s on 16 vCPUs (Intel Xeon).", "melt, quench and vibrations of the glass with PET-MAD, 6 runs (114 atoms): 973 to 2,774 s each on 4 vCPUs (AMD EPYC, Intel Xeon).", "r²SCAN relaxation of the glass in the DFT code, 6 runs (114 atoms): 178 to 932 s each on 16 vCPUs (AMD EPYC, Intel Xeon).", "levels of the glass in the DFT code, once with HSE06 and twice with dielectric-dependent PBE0, 6 runs (114 atoms): 423 to 770 s each on 16 vCPUs (AMD EPYC, Intel Xeon).", "melt and quench of the insulator on the channel with PET-MAD, 10 runs (277 atoms): 722 to 1,480 s each on 16 vCPUs (AMD EPYC, Intel Xeon).", "r²SCAN relaxation of the stack in the DFT code, 10 runs (373 atoms): 192 to 1,223 s each on 16 vCPUs (AMD EPYC, Intel Xeon)."]}